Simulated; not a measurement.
{"series": "Permittivity and gap: perovskite SrTiO₃ with n times 2 Na for Sr and 1 O vacancy, in the lowest arrangement found, stress-free", "what_changes": "the share", "about": "These values are gathered from the members' own records, and the series may have further members that aren't given here. A pair of members is compared in the methods that have both. The methods disagree on it if two put it in opposite orders, each by more than any stated margin, and it's otherwise too close to tell if one is within that margin. Signs are counted likewise. A percentage is null where the mean size is within the margin. Agreement between methods doesn't show that they're right.", "quantities": [{"quantity": "1000 over the mean static permittivity", "methods_and_checks": [{"for": ["n = 0"], "about": "DFT in VASP at 0 K, in small ordered cells, from structures that the learned potential PET-MAD proposed. Each functional has its own relaxations. A ferroelectric cell's permittivity is that of one frozen domain. So a dopant or strain that makes it more polar can lower it here, and yet raise it at room temperature, by bringing the Curie point nearer. No such permittivity has a check against measurements. Of the checks against measurements that bear on such cells, r²SCAN+rVV10 passed 2 and missed 2, as the members' records say. Undoped SrTiO₃ is slightly ferroelectric here in r²SCAN+rVV10 and PBEsol, but not in the LDA, so a change that undoes this can raise its permittivity. The real crystal isn't polar even when cold, because of its ions' quantum motion, which is left out here."}, {"for": ["n = 1 in 8 formula units, Sr₆Na₂Ti₈O₂₃", "n = 1 in 4 formula units, Sr₂Na₂Ti₄O₁₁"], "about": "DFT in VASP at 0 K, in small ordered cells, from structures that the learned potential PET-MAD proposed. Each functional has its own relaxations. A ferroelectric cell's permittivity is that of one frozen domain. So a dopant or strain that makes it more polar can lower it here, and yet raise it at room temperature, by bringing the Curie point nearer. No such permittivity has a check against measurements. Of the checks against measurements that bear on such cells, r²SCAN+rVV10 passed 2 and missed 3, as the members' records say. It missed the check of changes with doping and alloying. A doped cell is one arrangement in one shape of cell, either of which can decide the sign of a change. Undoped SrTiO₃ is slightly ferroelectric here in r²SCAN+rVV10 and PBEsol, but not in the LDA, so a change that undoes this can raise its permittivity. The real crystal isn't polar even when cold, because of its ions' quantum motion, which is left out here."}], "members": [{"member": "n = 0", "note": "By formal charges, its ions' shifts give a polarisation in µC/cm² of 8.6 in r²SCAN+rVV10, 13.5 in PBEsol and 0 in the LDA. Its own record lists a doubt.", "r²SCAN+rVV10": 1.5, "PBEsol": 3.1, "LDA": 1.5}, {"member": "n = 1 in 8 formula units, Sr₆Na₂Ti₈O₂₃", "note": "As the cell repeats, its added Na atoms form endless rows of sites under 4 Å apart. By formal charges, its ions' shifts give a polarisation in µC/cm² of 9.9 in r²SCAN+rVV10, 12.4 in PBEsol and 7.5 in the LDA. In the LDA a direction is too flat to resolve, so the value may be as low as 0. Its own record lists a doubt.", "r²SCAN+rVV10": 4.1, "PBEsol": 3.9, "LDA": 0.3}, {"member": "n = 1 in 4 formula units, Sr₂Na₂Ti₄O₁₁", "note": "As the cell repeats, its added Na atoms form endless sheets of sites under 4 Å apart. By formal charges, its ions' shifts give a polarisation in µC/cm² of 26.2 in r²SCAN+rVV10, 27.4 in PBEsol and 23.9 in the LDA.", "r²SCAN+rVV10": 36.5, "PBEsol": 35.3, "LDA": 35.4}], "agreement": {"margin": 0.5, "all methods": {"on_each_member's_sign": {"agree": 2, "disagree": 0, "too_close_to_tell": 1}, "on_each_pair's_order": {"agree": 2, "disagree": 1}}, "PBEsol against r²SCAN+rVV10": {"on_each_member's_sign": {"agree": 3, "disagree": 0}, "on_each_pair's_order": {"agree": 3, "disagree": 0}, "mean_difference": 0.0667, "mean_absolute_difference_as_percent_of_the_mean_size": 7.1, "mean_absolute_difference_in_changes_between_members_as_percent_of_their_mean_size": 8.0}, "LDA against r²SCAN+rVV10": {"on_each_member's_sign": {"agree": 2, "disagree": 0, "too_close_to_tell": 1}, "on_each_pair's_order": {"agree": 2, "disagree": 1}, "mean_difference": -1.63, "mean_absolute_difference_as_percent_of_the_mean_size": 11.6, "mean_absolute_difference_in_changes_between_members_as_percent_of_their_mean_size": 10.9}}}, {"quantity": "the permittivity between fields of ±1 MV/cm along the most polarisable axis", "methods_and_checks": [{"for": ["n = 0"], "about": "DFT in VASP at 0 K, in small ordered cells, from structures that the learned potential PET-MAD proposed. Each functional has its own relaxations. Of the checks against measurements that bear on such cells, r²SCAN+rVV10 passed none and missed 1, as the members' records say."}, {"for": ["n = 1 in 8 formula units, Sr₆Na₂Ti₈O₂₃", "n = 1 in 4 formula units, Sr₂Na₂Ti₄O₁₁"], "about": "DFT in VASP at 0 K, in small ordered cells, from structures that the learned potential PET-MAD proposed. Each functional has its own relaxations. Of the checks against measurements that bear on such cells, r²SCAN+rVV10 passed none and missed 1, as the members' records say. A doped cell is one arrangement in one shape of cell, either of which can decide the sign of a change."}], "members": [{"member": "n = 0", "note": "The field switches it in r²SCAN+rVV10 and PBEsol. Its own record lists a doubt.", "r²SCAN+rVV10": 239.0, "PBEsol": 267.0, "LDA": 195.0}, {"member": "n = 1 in 8 formula units, Sr₆Na₂Ti₈O₂₃", "note": "As the cell repeats, its added Na atoms form endless rows of sites under 4 Å apart. The field switches it in r²SCAN+rVV10 and PBEsol. Its own record lists a doubt.", "r²SCAN+rVV10": 186.0, "PBEsol": 196.0, "LDA": 176.0}, {"member": "n = 1 in 4 formula units, Sr₂Na₂Ti₄O₁₁", "note": "As the cell repeats, its added Na atoms form endless sheets of sites under 4 Å apart.", "r²SCAN+rVV10": 43.0, "PBEsol": 44.4, "LDA": 38.5}], "agreement": {"margin": 5.8, "all methods": {"on_each_member's_sign": {"agree": 3, "disagree": 0}, "on_each_pair's_order": {"agree": 3, "disagree": 0}}, "PBEsol against r²SCAN+rVV10": {"on_each_member's_sign": {"agree": 3, "disagree": 0}, "on_each_pair's_order": {"agree": 3, "disagree": 0}, "mean_difference": 13.1, "mean_absolute_difference_as_percent_of_the_mean_size": 8.4, "mean_absolute_difference_in_changes_between_members_as_percent_of_their_mean_size": 13.6}, "LDA against r²SCAN+rVV10": {"on_each_member's_sign": {"agree": 3, "disagree": 0}, "on_each_pair's_order": {"agree": 3, "disagree": 0}, "mean_difference": -19.5, "mean_absolute_difference_as_percent_of_the_mean_size": 12.5, "mean_absolute_difference_in_changes_between_members_as_percent_of_their_mean_size": 20.2}}}, {"quantity": "the gap, in eV", "methods_and_checks": [{"for": ["n = 0"], "about": "DFT in VASP at 0 K, in small ordered cells, from structures that the learned potential PET-MAD proposed. Each functional has its own relaxations, but for the hybrids and any G₀W₀, which are on the r²SCAN+rVV10 structures. Of the checks against measurements that bear on such cells, HSE06 passed 1 and missed none, as the members' records say."}, {"for": ["n = 1 in 8 formula units, Sr₆Na₂Ti₈O₂₃", "n = 1 in 4 formula units, Sr₂Na₂Ti₄O₁₁"], "about": "DFT in VASP at 0 K, in small ordered cells, from structures that the learned potential PET-MAD proposed. Each functional has its own relaxations, but for the hybrids and any G₀W₀, which are on the r²SCAN+rVV10 structures. Of the checks against measurements that bear on such cells, HSE06 passed 1 and missed none, as the members' records say. A doped cell is one arrangement in one shape of cell, either of which can decide the sign of a change."}], "members": [{"member": "n = 0", "note": "Its own record lists a doubt.", "r²SCAN+rVV10": 2.38, "PBEsol": 2.12, "LDA": 1.98, "HSE06": 3.49, "dielectric-dependent hybrid": 3.42}, {"member": "n = 1 in 8 formula units, Sr₆Na₂Ti₈O₂₃", "note": "As the cell repeats, its added Na atoms form endless rows of sites under 4 Å apart. Its own record lists a doubt.", "r²SCAN+rVV10": 2.33, "PBEsol": 1.95, "LDA": 1.92, "HSE06": 3.47, "dielectric-dependent hybrid": 3.46}, {"member": "n = 1 in 4 formula units, Sr₂Na₂Ti₄O₁₁", "note": "As the cell repeats, its added Na atoms form endless sheets of sites under 4 Å apart.", "r²SCAN+rVV10": 2.92, "PBEsol": 2.52, "LDA": 2.41, "HSE06": 4.11, "dielectric-dependent hybrid": 4.41}], "agreement": {"margin": 0.02, "all methods": {"on_each_member's_sign": {"agree": 3, "disagree": 0}, "on_each_pair's_order": {"agree": 2, "disagree": 1}}, "PBEsol against r²SCAN+rVV10": {"on_each_member's_sign": {"agree": 3, "disagree": 0}, "on_each_pair's_order": {"agree": 3, "disagree": 0}, "mean_difference": -0.347, "mean_absolute_difference_as_percent_of_the_mean_size": 13.6, "mean_absolute_difference_in_changes_between_members_as_percent_of_their_mean_size": 23.7}, "LDA against r²SCAN+rVV10": {"on_each_member's_sign": {"agree": 3, "disagree": 0}, "on_each_pair's_order": {"agree": 3, "disagree": 0}, "mean_difference": -0.44, "mean_absolute_difference_as_percent_of_the_mean_size": 17.3, "mean_absolute_difference_in_changes_between_members_as_percent_of_their_mean_size": 18.6}, "HSE06 against r²SCAN+rVV10": {"on_each_member's_sign": {"agree": 3, "disagree": 0}, "on_each_pair's_order": {"agree": 2, "disagree": 0, "too_close_to_tell": 1}, "mean_difference": 1.15, "mean_absolute_difference_as_percent_of_the_mean_size": 45.1, "mean_absolute_difference_in_changes_between_members_as_percent_of_their_mean_size": 13.6}, "dielectric-dependent hybrid against r²SCAN+rVV10": {"on_each_member's_sign": {"agree": 3, "disagree": 0}, "on_each_pair's_order": {"agree": 2, "disagree": 1}, "mean_difference": 1.22, "mean_absolute_difference_as_percent_of_the_mean_size": 48.0, "mean_absolute_difference_in_changes_between_members_as_percent_of_their_mean_size": 76.3}}}]}